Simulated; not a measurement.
{"formula": "Rb4Pt2AsP", "space_group": "Amm2", "property": "plasma frequency and Fermi velocity", "method": {"name": "r²SCAN+rVV10", "program": "The DFT code and BoltzTraP2 26.3.1", "known_error": "In our tests on 28 metals, its plasma frequencies missed the measured ones by 13% in the median and were mostly too high, most of all in the magnets Fe and FeSn, at 1.7 and 2.6 times the measured."}, "notes": ["BoltzTraP2 interpolated the bands from 220 irreducible k-points. The sums over the Fermi surface are at 300 K, without spin–orbit coupling. The plasma frequency is Drude's, unscreened. All electrons are taken to have one mean free path λ, which isn't calculated. Correlations that make electrons heavier are left out.", "These are the figures of the magnetic order that is given, and can change much with that order.", "The remaining notes are on the crystal's structure and ground state.", "r²SCAN+rVV10 can give a metal moments that are too large, or that the real one lacks, and can choose the wrong order."], "caution": "Some of these results are doubtful; see the notes after them.", "structure": {"cell": {"a": 5.763, "b": 10.205, "c": 7.8}, "sites": [["Rb", "4d", 0, 0.1709, 0], ["Rb", "4e", 0.5, 0.1731, 0.2991], ["Pt", "4c", 0.2479, 0, 0.6571], ["As", "2a", 0, 0, 0.4009], ["P", "2b", 0.5, 0, 0.8846]], "relaxed_in": "r²SCAN+rVV10", "starting_structure": "a calculated one from the Open Quantum Materials Database"}, "values": {"plasma_frequency_eV": 1.76, "rms_fermi_velocity_1e5_m_per_s": 4.28, "resistivity_times_mean_free_path_1e-16_ohm_m2": 75.0, "lowest_plasma_frequency_eV": 0.2, "highest_plasma_frequency_eV": 2.98, "resistivity_times_mean_free_path_along_best_axis_1e-16_ohm_m2": 26.3, "resistivity_times_mean_free_path_along_worst_axis_1e-16_ohm_m2": null}, "ground_state": {"method": "r²SCAN+rVV10", "program": "dft", "energy_above_hull_meV_per_atom": 15, "magnetic_order": "antiferromagnetic", "kind_of_order_is_decided_in_this_method": false}, "notes_on_the_results": {"notes": ["The plasma frequency is 2.98 eV along a, 0.56 along c and 0.20 along b, with a root mean square of 1.76. On their own k-mesh, these sums have 0.19 states per eV and atom at the Fermi level.", "The resistivity times λ is 26.3 × 10⁻¹⁶ Ω m² along a, 574 along c and 5200 along b, with a harmonic mean of 75.0. A product of over 999 isn't given as a value, since it is only rough, and the k-mesh's noise can make it far too low.", "A plasma frequency under 0.2 eV may be mostly the k-mesh's noise.", "Its free electrons move almost only along one direction. Such a metal often opens a gap by a Peierls distortion, which needs a larger cell or less symmetry than the relaxation allows.", "The remaining notes are on the crystal's structure and ground state.", "The magnetic order is undecided, since the lowest states are too close to rank with confidence.", "Spin–orbit coupling takes the ground state's density of states at the Fermi level from 0.19 to 0.25 per eV per atom."]}, "run_times": {"this_property": ["r²SCAN+rVV10 single point with band energies, 5 runs (16 atoms, 210 k-points, spin-polarised): from 60 s (bands at 39 k-points) to 3.9 min (bands at 320 k-points) on 16 vCPUs (Intel Xeon), summing to 10 min.", "BoltzTraP2, band interpolation and Boltzmann transport, 3 runs (16 atoms, 10 bands): from 3 s (39 irreducible k-points) to 4 s (220 irreducible k-points) on 4 vCPUs (AMD EPYC), summing to 10 s.", "Together these used 2.7 vCPU-hours."]}}